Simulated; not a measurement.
{"formula": "CaGa2SiN4", "space_group": "I-42m", "property": "effective masses", "method": {"name": "r²SCAN without spin–orbit coupling or phonons, as the bare bands' conductivity masses, averaged over each edge's carriers at 300 K", "program": "The DFT code and BoltzTraP2 26.3.1", "known_error": "In our tests against HSE06 with spin–orbit coupling, r²SCAN's mean masses were 8% off for the electrons of 12 semiconductors and 13% off for the holes of nine, which were mostly too light."}, "notes": ["A carrier's mass is the harmonic mean over directions.", "The distance to the next band is the least at one k-point, among the states within 0.1 eV of the edge.", "Coordinates of k are in the reciprocal axes of the conventional cell.", "The remaining notes are on the crystal's structure and ground state.", "The gap in r²SCAN is typically 20 to 30% too narrow, by our tests."], "values": {"electron_mass_mₑ": 0.25, "electron_density_of_states_mass_mₑ": 0.24, "effective_density_of_conduction_states_at_300_K_per_cm3": 3e+18, "conduction_bottom_at": "Γ", "distance_to_the_next_conduction_band_eV": 1.25, "hole_mass_mₑ": 1.1, "hole_masses_by_direction_mₑ": {"in the ab plane": 1.1, "along c": 1.1}, "hole_density_of_states_mass_mₑ": 1.7, "effective_density_of_valence_states_at_300_K_per_cm3": 5.7e+19, "valence_top_at": "zone-boundary point k = (0.5, 0.5, 0)", "distance_to_the_next_valence_band_eV": 0.48}, "structure": {"cell": {"a": 4.913, "c": 7.742}, "sites": [["Ca", "2a", 0, 0, 0], ["Ga", "4d", 0, 0.5, 0.25], ["Si", "2b", 0, 0, 0.5], ["N", "8i", 0.2029, 0.2029, 0.368]], "relaxed_in": "r²SCAN", "starting_structure": "a calculated one from the Alexandria database"}, "ground_state": {"method": "r²SCAN", "program": "dft", "energy_above_hull_meV_per_atom": 118, "magnetic_order": "none"}, "run_times": {"this_property": ["r²SCAN single point with band energies, 4 runs (8 atoms, 5×5×5 k-mesh): from 10 s (bands at 44 k-points) to 27 s (bands at 182 k-points) on 4 vCPUs (Intel Xeon), summing to 67 s.", "r²SCAN single point with band energies, 2 runs (8 atoms, 5×5×5 k-mesh, bands at 320 k-points): 4 to 9 s each on 16 vCPUs.", "BoltzTraP2, band interpolation and Boltzmann transport (8 atoms, 3 bands, 386 irreducible k-points): 26 s on 4 vCPUs (AMD EPYC).", "Together these used 9.7 vCPU-minutes."]}}